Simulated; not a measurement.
{"formula": "Zr5Ru3", "space_group": "P4/mmm", "property": "Mössbauer parameters", "of": {"nucleus": "99Ru"}, "method": {"name": "r²SCAN", "program": "dft", "known_error": "In our tests its isomer shifts missed 11 measured ones by 0.06 mm/s on average, of a range of 1.9."}, "notes": ["The parameters are for atoms at rest. Velocities are for the γ ray of 89.4 keV. The coupling is eQVzz, for the excited level's tabulated quadrupole moment Q of +231 mb (Stone, IAEA, INDC(NDS)-0833, 2021). A site's number counts its element's sites in the structure's order.", "The isomer shift is against Ru metal, from the density at the nucleus by a straight line that is fitted to the measured shifts of 11 sites. Four of those are complex ions, which we calculated in salts of our own choice. We haven't compared this nucleus's calculated couplings with measured ones."], "structure": {"cell": {"a": 3.278, "c": 13.846}, "sites": [["Zr", "1a", 0, 0, 0], ["Zr", "2g", 0, 0, 0.2339], ["Zr", "2h", 0.5, 0.5, 0.3832], ["Ru", "1b", 0, 0, 0.5], ["Ru", "2h", 0.5, 0.5, 0.1169]], "relaxed_in": "r²SCAN", "starting_structure": "a calculated one from the Alexandria database"}, "values": {"sites": {"Ru1": {"isomer_shift_mm_per_s": -0.06, "quadrupole_coupling_mm_per_s": -0.04, "Vzz_1e21_V_per_m2": -0.5, "asymmetry": 0, "Vzz_axis": "along c"}, "Ru2": {"isomer_shift_mm_per_s": -0.05, "quadrupole_coupling_mm_per_s": -0.06, "Vzz_1e21_V_per_m2": -0.76, "asymmetry": 0, "Vzz_axis": "along c"}}, "mean_isomer_shift_mm_per_s": -0.06}, "ground_state": {"method": "r²SCAN", "program": "dft", "energy_above_hull_meV_per_atom": 22, "magnetic_order": "none"}, "notes_on_the_results": {"notes": ["At Ru1, a coarser mesh of k-points changes the quadrupole coupling by 0.01 mm/s.", "By Löwdin's projections, Ru1's d orbitals hold 7.44 electrons, and dxy + dx²−y² − (dxz + dyz)/2 − dz² is +0.02, with z along the axis of Vzz; Ru2's d orbitals hold 7.44 electrons, and dxy + dx²−y² − (dxz + dyz)/2 − dz² is +0.01, with z along the axis of Vzz. These counts move charge from anions to cations, so they compare only between sites with like neighbours, and to about 0.03 electron. A positive imbalance makes Vzz more positive, but uneven p orbitals, which aren't counted, often outweigh it."]}, "run_times": {"this_property": ["r²SCAN single point with electric field gradients (8 atoms, 2,592 k-points): 15 s on 16 vCPUs (AMD EPYC).", "r²SCAN single point with electric field gradients (8 atoms, 1,200 k-points): 21 s on 4 vCPUs (AMD EPYC).", "r²SCAN single point (8 atoms, 576 k-points): 17 s on 4 vCPUs (AMD EPYC).", "Together these used 6.5 vCPU-minutes."]}}